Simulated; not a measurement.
{"formula": "Y4Rh3Ga", "space_group": "Pmm2", "property": "orbital make-up of the electronic states", "method": {"name": "r²SCAN, with Löwdin's projections of the states", "program": "our DFT code", "known_error": "In our tests on 61 crystals, our DFT code and VASP agreed within 0.05 eV on a centre and 1 point on a share nine times in ten, but another choice of orbitals often changes a share by 10 to 60% of itself, and typically moves a centre by 0.1 eV, or by 0.3 for an early metal's d and 0.7 for a metal's p."}, "notes": ["Our DFT code projects the states on free atoms' orbitals, made orthogonal by Löwdin's method, and our own script averages over energy, so counts and shares are approximate.", "A shell's centre is the mean energy of the middle 80% of its filled states, over all its element's atoms, and its marks are the means around their 10% and 90% points. Its count includes its share of the bonds, so a formally empty shell has one too.", "Energies are from the Fermi level, and states are counted down to −12 eV, or −17 for Y 4d, Ga 4s and Ga 4p. A shell may have gaps between its marks, so its centre is a mean and needn't be a level. Weight in a distant band can pull a mark far out, and the centre too.", "Densities of states are of both spins, and are converged to about 5%, except beside narrow peaks and in dips. Those at the Fermi level are averaged over about 0.1 eV, so beside a steep edge they take in its tail.", "The rest of the states lies in shells that aren't named, such as most elements' outer s, or in no orbital, as between the atoms. Most metals' empty p shells aren't projected on, so their neighbours' counts and shares take in part of that weight.", "The d shell of Y is wide enough to take in part of the neighbours' states, so its weight in the filled states and at the Fermi level can be too high."], "structure": {"cell": {"a": 3.816, "b": 4.302, "c": 10.613}, "sites": [["Y", "1a", 0, 0, 0], ["Y", "1b", 0, 0.5, 0.2966], ["Y", "1c", 0.5, 0, 0.5078], ["Y", "1d", 0.5, 0.5, 0.7772], ["Rh", "1a", 0, 0, 0.7328], ["Rh", "1b", 0, 0.5, 0.56], ["Rh", "1c", 0.5, 0, 0.2145], ["Ga", "1d", 0.5, 0.5, 0.078]], "relaxed_in": "r²SCAN", "starting_structure": "a calculated one from the Alexandria database"}, "values": {"filled_shells": {"Y 4d": {"electrons_per_atom": 1.9, "centre_eV": -2.04, "lower_mark_eV": -3.9, "upper_mark_eV": -0.3}, "Rh 4d": {"electrons_per_atom": 8.5, "centre_eV": -2.22, "lower_mark_eV": -3.2, "upper_mark_eV": -1.1}, "Ga 4s": {"electrons_per_atom": 1.2, "centre_eV": -6.63, "lower_mark_eV": -7.5, "upper_mark_eV": -3.1}, "Ga 4p": {"electrons_per_atom": 2.3, "centre_eV": -2.13, "lower_mark_eV": -3.8, "upper_mark_eV": -0.3}}, "states_at_the_fermi_level_per_eV_per_atom": 0.66, "mean_states_per_eV_per_atom_in_ranges_from_the_fermi_level": {"−1.5 to 0 eV": 0.94, "−0.3 to 0 eV": 0.63, "0 to 0.3 eV": 0.53, "0 to 1.5 eV": 0.7}, "shares_at_the_fermi_level_percent": {"Y 4d": 48, "Rh 4d": 18, "Ga 4p": 17, "Ga 4s": 1, "the rest": 17}, "states_at_the_fermi_level_per_eV_per_atom_of_its_element": {"Y 4d": 0.64, "Rh 4d": 0.31, "Ga 4s": 0.029, "Ga 4p": 0.91}}, "ground_state": {"method": "r²SCAN", "program": "our DFT code", "energy_above_hull_meV_per_atom": 48, "magnetic_order": "none"}, "notes_on_the_results": {"notes": ["Within 1.5 eV of the Fermi level the density of states, per eV and atom and averaged over about 0.1 eV, is highest (1.59) at −1.30 eV. Within 1.5 eV of the Fermi level it is lowest (0.51) at +0.15 eV."]}, "run_times": {"this_property": ["Our DFT code, r²SCAN single point with density of states (8 atoms, 288 k-points, 1,785-point k-mesh for the density of states): 32 s on 16 vCPUs (AMD EPYC)."]}}